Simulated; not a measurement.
{"formula": "PrPd3S4", "space_group": "Pm-3n", "property": "band gap", "method": {"name": "HSE06, without phonons or spin–orbit coupling", "program": "our DFT code", "known_error": "In our tests HSE06 closed several narrow gaps, of up to 0.3 eV, and an optical one of 0.75 eV. A zero can also be false where the real crystal has a lower symmetry."}, "notes": ["The calculation keeps the crystal's symmetry, so it could miss a gap that needs orbitals or charges to order, or atoms to pair.", "The remaining notes are on the crystal's structure and ground state.", "Pr is calculated as trivalent, with its 4f electrons held in the core, so their moment and levels are left out. Its PAW file is pslibrary's, regenerated with an added f projector that was set by agreement with VASP."], "structure": {"cell": {"a": 6.753}, "sites": [["Pr", "2a", 0, 0, 0], ["Pd", "6c", 0.25, 0, 0.5], ["S", "8e", 0.25, 0.25, 0.25]], "relaxed_in": "r²SCAN", "starting_structure": "a calculated one from the Materials Project"}, "values": {"band_gap_eV": 0.0}, "ground_state": {"method": "r²SCAN", "program": "our DFT code", "energy_above_hull_meV_per_atom": 0, "band_gap_eV": 0.0, "magnetic_order_without_4f_moments": "none"}, "run_times": {"this_property": ["Our DFT code, HSE06 single point with band energies (16 atoms, 54 k-points, bands at 7 k-points): 3.4 min on 16 vCPUs (AMD EPYC).", "Our DFT code, HSE06 single point (16 atoms, 54 k-points): 33 s on 16 vCPUs (AMD EPYC).", "Together these used 63 vCPU-minutes."]}}